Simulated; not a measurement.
{"formula": "Ba2Cu2RhO6", "space_group": "R-3m", "property": "relaxed structure and formation energy", "method": {"name": "r²SCAN", "program": "dft", "known_error": "On oxides and halides in our tests, it missed measured formation enthalpies by 0.07 eV per atom and volumes by 1% on average. Its competing phases and elements may have used any of our builds. Put on one zero, their energies agreed within 0.13 meV per atom in nine of ten, but about one magnetic run in fifty ended in another state."}, "notes": ["A learned potential took the relaxation's first steps, and DFT finished it. No distortion of lower symmetry was looked for, except any that an order of spins or orbitals brings, so the crystal may be unstable against one.", "The hull is built from a list of measured and predicted phases of these elements, in the same method. Most of those were relaxed by a learned potential and then loosely by DFT, which in a few left the potential's cell as it was.", "In our tests the cohesive energies of 22 transition metals missed by 0.4 eV per atom on average, and a compound carries its elements' errors in proportion.", "The states at the Fermi level are averaged over about 0.1 eV.", "The formation energy is relative to bcc Ba, fcc Cu, fcc Rh and O₂ molecules.", "Our list of phases has no other structure of this formula, so none was compared.", "r²SCAN binds monovalent Cu in oxides too weakly against divalent Cu and the metal, by about 0.1 eV for each Cu atom in our test against measurement. So it makes Cu₂O unstable against CuO and Cu, though the real one is stable.", "Without a U, r²SCAN can turn an insulating oxide or halide with moments into a metal.", "The calculation leaves out spin–orbit coupling, which is strong on Rh, and can change or remove the moments, and with them the order and any gap.", "r²SCAN can give a metal moments that are too large, or that the real one lacks, and can choose the wrong order."], "caution": "Some of these results are doubtful; see the notes after them.", "structure": {"cell": {"a": 5.824, "c": 15.899}, "sites": [["Ba", "6c", 0, 0, 0.2223], ["Cu", "6c", 0, 0, 0.4129], ["Rh", "3a", 0, 0, 0], ["O", "18h", 0.1525, 0.8475, 0.0801]], "relaxed_in": "r²SCAN", "before_relaxation": {"source": "a calculated one from the Alexandria database", "space_group": "R-3m", "cell": {"a": 5.901, "c": 16.114}, "sites": [["Ba", "6c", 0, 0, 0.2212], ["Cu", "6c", 0, 0, 0.412], ["Rh", "3a", 0, 0, 0], ["O", "18h", 0.1524, 0.8476, 0.08]]}}, "values": {"formation_energy_eV_per_atom": -1.577, "energy_above_hull_meV_per_atom": 98, "cohesive_energy_eV_per_atom": 4.7, "band_gap_eV": 0.0, "states_at_fermi_level_per_eV_per_atom": 0.4, "unenhanced_sommerfeld_coefficient_mJ_per_K2_per_mol_of_atoms": 0.94, "density_g_per_cm3": 6.41, "volume_Å3_per_atom": 14.15, "magnetic_order": "ferromagnetic", "kind_of_order_is_decided_in_this_method": false, "net_moment_μB_per_formula_unit": 3.0, "dimensions_of_bonding": 3, "is_polar": false, "nearest_neighbours_Å": {"Cu–O": 1.82, "Rh–O": 2.0, "Ba–O": 2.74}, "neighbours": {"Ba": "9 O (3 at 2.74 and 6 at 2.96 Å) [3 more O at 3.54 Å]", "Cu": "3 O at 1.82 Å and 1 Cu at 2.77 Å [CuO₃ trigonal plane]", "Rh": "6 O at 2.00 Å [RhO₆ octahedron, angles 84 to 96°]", "O": "1 Cu at 1.82 Å, 1 Rh at 2.00 Å (Cu–O–Rh 140°) and 3 Ba (1 at 2.74 and 2 at 2.96 Å)"}, "shortest_distances_of_other_pairs_Å": {"Ba–Cu": 3.03, "Ba–Rh": 3.53, "Cu–Rh": 3.59, "Ba–Ba": 3.8}, "lowest_mixture_of_other_formulas": [{"formula": "Ba9Rh8O24", "space_group": "R-3c", "share_of_atoms": 0.466, "formation_energy_eV_per_atom": -1.952, "structure_is_from": "the Materials Project"}, {"formula": "BaCuO2", "space_group": "Cmcm", "share_of_atoms": 0.227, "formation_energy_eV_per_atom": -1.864, "structure_is_from": "the Materials Project"}, {"formula": "CuO", "space_group": "C2/c", "share_of_atoms": 0.182, "formation_energy_eV_per_atom": -0.771, "structure_is_from": "the Materials Project"}, {"formula": "Ba2Cu3O6", "space_group": "P2/m", "share_of_atoms": 0.125, "formation_energy_eV_per_atom": -1.609, "structure_is_from": "Alexandria"}], "energy_above_that_mixture_meV_per_atom": 98}, "notes_on_the_results": {"notes": ["Through its 9 O, Ba shares faces with 3 Ba and 1 Rh, edges with 3 Cu and 3 Rh, and corners with 6 Ba and 3 Cu. Through its 3 O, Cu shares edges with 3 Ba, and corners with 3 Ba and 3 Rh. Through its 6 O, Rh shares faces with 2 Ba, edges with 6 Ba, and corners with 6 Cu.", "The magnetic order is undecided, since the lowest states are too close to rank with confidence.", "The Rh ions lie on a symmetry axis and, by a rough count from the net moment, may have their d level partly filled, and no run started from a Jahn–Teller distortion that alternates from ion to ion. So r²SCAN could have missed a gap that needs such a distortion, or an order of the orbitals or charges."]}, "run_times": {"relaxation_and_ground_state": ["The learned potential PET-MAD, first guess at the structure, which DFT may not use (11 atoms): 13 s on 4 vCPUs (AMD EPYC).", "r²SCAN single point, 8 runs: from 7 s (11 atoms, 5×5×5 k-mesh, light settings) to 16 s (11 atoms, 256 k-points, spin-polarised, light settings) on 4 vCPUs (AMD EPYC), summing to 92 s.", "r²SCAN single point, 11 runs (spin-polarised): from 9 s (22 atoms, 64 k-points, light settings) to 88 s (44 atoms, 196 k-points) on 16 vCPUs, summing to 5.1 min.", "r²SCAN relaxation, 3 runs (spin-polarised): from 14 s (11 atoms, 320 k-points, 6 steps) to 70 s (44 atoms, 80 k-points, 7 steps) on 16 vCPUs (AMD EPYC), summing to 1.9 min.", "r²SCAN single point (11 atoms, 5×5×5 k-mesh, spin-polarised, light settings): 25 s on 4 vCPUs (AMD EPYC).", "r²SCAN single point with band energies, 3 runs (11 atoms, 784 k-points, spin-polarised): from 15 s (bands at 18 k-points) to 34 s (bands at 162 k-points) on 16 vCPUs (AMD EPYC), summing to 64 s.", "Together these used 2.3 vCPU-hours."]}}